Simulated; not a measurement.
{"formula": "Ti4Zn3In", "space_group": "P4/mmm", "property": "magnetic ground state among collinear orders", "method": {"name": "r²SCAN", "program": "dft", "known_error": "On metals with no moment on V to Ni or in an f shell in our tests, it told rightly whether a magnet has a net moment or is an antiferromagnet in 4 of 7, gave moments to 7 of 18 that have no magnetic order, and made weak magnets' moments several times too large. Its competing phases and elements may have used any of our builds. Put on one zero, their energies agreed within 0.13 meV per atom in nine of ten, but about one magnetic run in fifty ended in another state."}, "notes": ["The moments are spins alone, and a site's is that within a sphere whose radius is about 0.4 of its atom's shortest bond.", "r²SCAN can give a metal moments that are too large, or that the real one lacks, and can choose the wrong order."], "caution": "Some of these results are doubtful; see the notes after them.", "values": {"magnetic_order": "antiferromagnetic", "kind_of_order_is_decided_in_this_method": true, "net_moment_μB_per_formula_unit": 0.0, "site_moments_μB": {"Ti": [0.82, -0.82]}, "list_of_orders": [{"order": "the ground state's order (spins opposed in none of the Ti–Ti pairs at 2.83 Å, none at 3.84 Å and all at 4.33 Å)", "energy_meV_per_magnetic_atom": -6.2}, {"order": "parallel spins", "energy_meV_per_magnetic_atom": 0}, {"order": "spins opposed in none of the Ti–Ti pairs at 2.83 Å, all at 3.84 Å and all at 4.33 Å", "energy_meV_per_magnetic_atom": 3.8}, {"order": "spins opposed in none of the Ti–Ti pairs at 2.83 Å, all at 3.84 Å and none at 4.33 Å", "energy_meV_per_magnetic_atom": 6.0}, {"order": "spins opposed in all of the Ti–Ti pairs at 2.83 Å, none at 3.84 Å and none at 4.33 Å (0.3 μB on Ti)", "energy_meV_per_magnetic_atom": 107}]}, "structure": {"cell": {"a": 4.003, "c": 8.163}, "sites": [["Ti", "4i", 0, 0.5, 0.2355], ["Zn", "1a", 0, 0, 0], ["Zn", "1b", 0, 0, 0.5], ["Zn", "1c", 0.5, 0.5, 0], ["In", "1d", 0.5, 0.5, 0.5]], "relaxed_in": "r²SCAN", "starting_structure": "a calculated one from the Alexandria database"}, "ground_state": {"method": "r²SCAN", "program": "dft", "energy_above_hull_meV_per_atom": 0}, "notes_on_the_results": {"notes": ["By their coarse meshes of k-points, the list's energies can be several meV off.", "Spins are parallel out to 4.00 Å, and opposed in all of the Ti–Ti pairs at 4.32 Å and in none at 4.77 Å. The spins form (001) layers 3.8 to 4.3 Å apart, two up and two down.", "This is the lowest state found from 15 collinear starts. The list's distances and energies, per Ti, are from rougher runs with fewer k-points, on the structure relaxed from parallel spins. With the two compared states relaxed and with the full k-points, this state lies 7.0 meV per Ti below parallel spins. The list leaves out further states, from +42 up."]}}